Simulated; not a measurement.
{"material": "amorphous SiO₂/largely crystalline HfO₂ with an oxide layer of 75% Y and 25% Sr", "family": "dipole layers between amorphous silica and largely crystalline hafnia", "design": {"dopant": "Sr", "codopant": "Y", "share": 75}, "added_cations_1e14_per_cm2": {"Sr": 1.81, "Y": 5.44}, "method": "Learned potentials made this structure. NEP89 quenched the two films, and PET-MAD relaxed them, and then, with every mass set to 25 u, melted the middle of the stack at 5000 K, held it at 3200 K for 4.5 ps, cooled it to 1400 K in 9 ps and then to 100 K, and relaxed it. r²SCAN at 500 eV (PAW, Γ point, dipole correction) then relaxed it for up to 12 steps, towards 0.12 eV/Å. Atoms tagged 0 stayed where the potentials put them, and those tagged 2 moved as one body. The undoped stacks' and crystalline oxides' values were calculated beforehand in the DFT code, with the same PAW files. A threshold shift is the vacuum step of a blank, which is the same stack with a layer of HfO₂, less this stack's.", "check_against_measurements": "This method missed its check: for six elements, differences between mean shifts were 0.32 V off, where 0.25 was allowed and predicting no change gives 0.44. That supports a large change's direction, and not its size. The other quantities are unchecked. Measured with Sr alone, in other stacks: the most negative of five caps of unknown dose (Kirsch et al., Applied Physics Letters, 2008), whose shifts were 0.25 to 0.6 V in size (Sivasubramani et al., VLSI Symposium 2007). Measured with Y alone, in other stacks: −0.14 V for 0.1 nm of its oxide, and −0.22 V for 0.7 nm (Zheng et al., IEEE Transactions on Electron Devices, 2022).", "limits": "There is no silicon channel, gate metal or fixed charge, and the layer was put at the interface by hand. The potentials have no explicit long-range electrostatics. PET-MAD's energies favour large dipoles more than r²SCAN's do, so it probably exaggerates differences between layers. The slab's free faces can set its gap. The melt's height is fixed by an assumed volume for each oxide, which the added thickness mostly repeats.", "note": "This is one small glass. Its step scatters from glass to glass by 0.6 to 1.2 V, depending on the layer, so only the mean of many is a prediction. A state's shares are as the DFT code divides it among the atoms, and another division would give other shares.", "zero_of_the_shifts": "The blank only adds HfO₂ to HfO₂, which should shift nothing, yet its vacuum step lies 0.26 ± 0.05 V from that of the stack with no layer, for an unknown cause. So the zero of these shifts is unsure by about that much, and those from the blank were mostly more negative than the measured ones.", "threshold_shift_of_all_cells_V": {"mean": -0.587, "standard_error": 0.08, "cells": 128, "mean_from_the_stack_with_no_layer": -0.322}, "r2SCAN": {"vacuum_step_hafnia_less_silica_eV": -1.515, "slab_gap_eV": 3.259, "highest_filled_state_shares": {"Si": 0.0, "O": 0.94, "Hf": 0.06, "Sr": 0.0, "Y": 0.0}, "lowest_empty_state_shares": {"Si": 0.0, "O": 0.44, "Hf": 0.56, "Sr": 0.0, "Y": 0.0}, "threshold_shift_V": 0.354, "largest_force_left_eV_per_angstrom": 0.099, "dopants": {"Sr": {"effective_coordination_number": 5.93, "oxygen_bond_angstrom": 2.594, "share_of_its_oxygens_on_Si": 0.46, "share_of_its_oxygens_on_Hf": 0.62}, "Y": {"effective_coordination_number": 5.19, "oxygen_bond_angstrom": 2.249, "share_of_its_oxygens_on_Si": 0.46, "share_of_its_oxygens_on_Hf": 0.54}}, "Si_O_Si_bridges": 43, "oxygens_on_one_Si": 10, "O_O_bonds": 0}, "structure_from_the_learned_potentials": {"cell_angstrom": [10.5, 10.5, 30.0], "elements": "Si Si O O Si O Si O Si Si O O O O O O Si O O Si O O Si O O O O O Si O O O O Si O O Si Si O O Si O Si Si O O Si Si O O O O O O Si O O O O O O O Si O O Si O Si Si O O Si O O O O O O Hf O Hf O O O Hf O O O O O O O Hf O O Hf O O O Hf O Hf Hf Hf Hf O Hf O Hf Hf O Hf O O O O O Hf O O Hf Hf O O Hf Hf O O O O O O O O O Hf Hf O O O Hf O Hf Hf O O Sr O O Y Y Sr Y Y O O O O O Y O O Y", "tags": "0101000011100001110111100100111111100110000111000101011000111001111011102221111221112111112212221111212212212112212121122121211112111222112111121111111111111111111", "positions_angstrom": [[4.026, 0.804, 6.413], [5.534, 4.681, 14.853], [7.85, 9.579, 5.567], [8.033, 5.898, 10.17], [6.425, 9.243, 6.325], [7.815, 1.216, 8.781], [9.622, 6.257, 6.242], [5.628, 2.714, 9.06], [4.875, 7.605, 11.287], [1.233, 1.306, 11.437], [1.872, 5.231, 12.368], [0.784, 2.546, 5.722], [5.471, 4.987, 5.773], [0.204, 5.222, 5.542], [9.85, 6.064, 7.861], [5.986, 7.567, 10.098], [6.882, 2.065, 9.761], [2.058, 9.608, 9.523], [6.724, 6.075, 7.834], [6.614, 6.194, 9.452], [10.109, 4.413, 9.882], [3.483, 3.701, 10.394], [8.723, 4.524, 10.713], [9.876, 7.841, 5.895], [8.093, 5.905, 5.733], [4.027, 9.01, 11.289], [2.8, 4.302, 5.661], [1.184, 4.244, 7.735], [6.4, 7.354, 14.146], [6.209, 0.916, 10.706], [1.495, 6.117, 9.684], [1.972, 1.584, 9.985], [8.911, 4.705, 12.344], [4.634, 3.961, 9.367], [5.645, 5.053, 9.985], [3.598, 0.368, 7.946], [8.024, 10.09, 8.69], [2.138, 6.256, 11.2], [5.572, 7.377, 12.745], [4.524, 2.376, 6.257], [1.084, 0.961, 6.025], [5.212, 10.276, 5.941], [9.383, 9.387, 6.137], [8.328, 5.118, 13.798], [7.911, 6.731, 13.858], [4.122, 4.579, 14.166], [1.238, 4.073, 6.123], [2.177, 0.593, 8.735], [4.113, 4.438, 7.914], [5.841, 0.145, 13.331], [6.049, 7.687, 5.926], [3.739, 6.498, 11.02], [2.629, 0.649, 5.545], [8.381, 9.726, 10.258], [6.28, 1.27, 12.283], [6.734, 9.429, 7.927], [9.28, 9.691, 7.742], [1.032, 0.646, 7.613], [7.827, 3.197, 10.457], [1.555, 2.363, 12.551], [9.411, 9.548, 12.734], [10.432, 10.447, 5.444], [4.257, 4.004, 6.356], [5.572, 2.658, 12.489], [5.606, 4.041, 16.37], [8.975, 0.052, 11.546], [10.188, 1.001, 11.062], [0.467, 5.274, 8.755], [2.427, 9.178, 11.024], [7.973, 1.06, 12.44], [1.835, 10.331, 12.041], [6.55, 6.152, 6.24], [5.43, 9.803, 23.744], [7.896, 8.384, 22.402], [2.88, 9.926, 23.858], [3.748, 6.488, 16.841], [0.205, 0.981, 18.553], [0.001, 1.341, 21.701], [4.045, 2.415, 16.629], [10.403, 9.954, 23.9], [9.732, 1.38, 23.548], [4.22, 10.421, 19.459], [0.162, 8.216, 21.826], [2.569, 8.264, 18.488], [9.499, 4.717, 23.415], [2.562, 9.066, 15.134], [2.853, 1.005, 17.4], [9.514, 6.693, 19.214], [7.358, 6.559, 20.478], [10.449, 4.833, 21.646], [2.992, 6.584, 23.785], [7.92, 4.532, 22.231], [2.176, 1.031, 19.17], [0.495, 3.043, 23.694], [8.365, 6.41, 23.875], [6.652, 9.988, 22.174], [1.592, 9.859, 20.234], [3.749, 1.834, 14.798], [5.416, 4.748, 21.749], [2.162, 7.632, 16.573], [5.46, 1.328, 21.939], [3.994, 8.559, 19.853], [4.135, 8.266, 23.296], [1.825, 3.039, 22.168], [7.697, 8.085, 19.081], [2.648, 8.293, 21.882], [1.536, 9.99, 22.251], [7.504, 9.5, 17.558], [4.187, 1.08, 23.548], [9.286, 1.843, 19.866], [5.49, 0.654, 16.597], [9.557, 8.059, 23.452], [0.305, 6.469, 23.756], [0.327, 8.642, 17.416], [2.725, 4.831, 21.941], [8.038, 1.308, 18.43], [5.712, 1.77, 24.556], [5.85, 3.667, 19.96], [9.342, 9.282, 19.392], [8.582, 2.989, 24.256], [6.861, 6.358, 22.358], [8.813, 5.035, 20.092], [7.971, 0.9, 22.827], [2.038, 2.869, 20.032], [4.254, 4.967, 23.45], [5.56, 6.046, 17.581], [6.804, 9.789, 20.14], [8.862, 1.07, 15.883], [1.631, 6.529, 20.165], [3.411, 3.044, 23.619], [7.178, 4.56, 18.805], [5.2, 8.275, 21.589], [4.548, 4.976, 19.009], [5.483, 6.796, 23.732], [2.665, 1.175, 22.027], [1.618, 6.494, 22.187], [6.136, 0.408, 18.475], [7.626, 2.724, 20.681], [5.943, 4.322, 24.236], [5.266, 2.274, 18.688], [9.39, 10.257, 17.326], [2.595, 3.706, 16.903], [0.578, 8.134, 19.382], [6.772, 2.837, 23.317], [9.461, 9.002, 15.426], [0.984, 6.072, 17.317], [8.115, 3.211, 16.739], [9.337, 4.896, 15.057], [0.89, 7.019, 14.943], [7.949, 10.239, 14.429], [0.726, 8.802, 13.828], [1.497, 4.636, 14.797], [3.517, 3.356, 12.467], [4.409, 10.273, 14.915], [6.968, 4.265, 14.156], [6.36, 8.74, 14.902], [5.459, 7.754, 18.778], [5.782, 6.274, 15.221], [9.758, 3.583, 19.091], [2.276, 4.864, 18.679], [1.645, 7.848, 11.64], [7.516, 6.806, 17.408], [9.566, 6.909, 16.333]]}, "structure_after_r2SCAN": {"cell_angstrom": [10.5, 10.5, 30.0], "elements": "Si Si O O Si O Si O Si Si O O O O O O Si O O Si O O Si O O O O O Si O O O O Si O O Si Si O O Si O Si Si O O Si Si O O O O O O Si O O O O O O O Si O O Si O Si Si O O Si O O O O O O Hf O Hf O O O Hf O O O O O O O Hf O O Hf O O O Hf O Hf Hf Hf Hf O Hf O Hf Hf O Hf O O O O O Hf O O Hf Hf O O Hf Hf O O O O O O O O O Hf Hf O O O Hf O Hf Hf O O Sr O O Y Y Sr Y Y O O O O O Y O O Y", "tags": "0101000011100001110111100100111111100110000111000101011000111001111011102221111221112111112212221111212212212112212121122121211112111222112111121111111111111111111", "positions_angstrom": [[4.026, 0.804, 6.413], [5.455, 4.587, 14.68], [7.85, 9.579, 5.567], [8.037, 5.903, 10.165], [6.425, 9.243, 6.325], [7.815, 1.216, 8.781], [9.622, 6.257, 6.242], [5.628, 2.714, 9.06], [4.854, 7.597, 11.209], [1.168, 1.285, 11.411], [1.849, 5.21, 12.274], [0.784, 2.546, 5.722], [5.471, 4.987, 5.773], [0.204, 5.222, 5.542], [9.85, 6.064, 7.861], [5.971, 7.577, 10.032], [6.881, 2.068, 9.744], [2.06, 9.601, 9.508], [6.724, 6.075, 7.834], [6.618, 6.19, 9.442], [10.121, 4.4, 9.872], [3.462, 3.709, 10.348], [8.727, 4.518, 10.676], [9.876, 7.841, 5.895], [8.093, 5.905, 5.733], [4.013, 9.008, 11.298], [2.8, 4.302, 5.661], [1.184, 4.244, 7.735], [6.337, 7.271, 14.054], [6.192, 0.886, 10.639], [1.472, 6.164, 9.638], [1.971, 1.573, 9.998], [8.94, 4.681, 12.302], [4.642, 3.966, 9.359], [5.652, 5.053, 9.994], [3.598, 0.368, 7.946], [8.024, 10.09, 8.69], [2.122, 6.264, 11.141], [5.554, 7.269, 12.638], [4.524, 2.376, 6.257], [1.084, 0.961, 6.025], [5.212, 10.276, 5.941], [9.383, 9.387, 6.137], [8.273, 5.061, 13.717], [7.869, 6.674, 13.807], [4.043, 4.529, 14.002], [1.238, 4.073, 6.123], [2.177, 0.593, 8.735], [4.113, 4.438, 7.914], [5.802, 0.072, 13.204], [6.049, 7.687, 5.926], [3.704, 6.524, 10.903], [2.629, 0.649, 5.545], [8.335, 9.679, 10.24], [6.25, 1.233, 12.209], [6.734, 9.429, 7.927], [9.28, 9.691, 7.742], [1.032, 0.646, 7.613], [7.824, 3.198, 10.437], [1.41, 2.362, 12.527], [9.34, 9.503, 12.675], [10.432, 10.447, 5.444], [4.257, 4.004, 6.356], [5.526, 2.606, 12.427], [5.502, 3.91, 16.175], [8.932, 0.021, 11.502], [10.15, 0.94, 10.988], [0.467, 5.274, 8.755], [2.415, 9.177, 11.011], [7.939, 1.041, 12.386], [1.814, 10.332, 12.024], [6.55, 6.152, 6.24], [5.253, 9.715, 23.508], [7.719, 8.296, 22.166], [2.704, 9.838, 23.621], [3.654, 6.38, 16.643], [0.086, 0.936, 18.339], [-0.168, 1.274, 21.471], [3.914, 2.329, 16.398], [10.227, 9.866, 23.664], [9.555, 1.292, 23.311], [4.076, 10.336, 19.199], [-0.016, 8.124, 21.591], [2.474, 8.071, 18.351], [9.322, 4.629, 23.178], [2.483, 8.955, 14.986], [2.72, 0.921, 17.174], [9.361, 6.626, 18.956], [7.221, 6.481, 20.25], [10.262, 4.731, 21.407], [2.815, 6.496, 23.549], [7.743, 4.444, 21.994], [2.053, 0.953, 18.945], [0.319, 2.955, 23.458], [8.188, 6.322, 23.639], [6.475, 9.9, 21.938], [1.424, 9.789, 20.001], [3.633, 1.746, 14.566], [5.245, 4.655, 21.516], [2.071, 7.512, 16.394], [5.283, 1.24, 21.702], [3.921, 8.48, 19.623], [3.958, 8.178, 23.06], [1.648, 2.951, 21.932], [7.571, 8.014, 18.848], [2.471, 8.205, 21.645], [1.36, 9.902, 22.015], [7.393, 9.428, 17.329], [4.01, 0.992, 23.312], [9.15, 1.775, 19.637], [5.374, 0.577, 16.356], [9.38, 7.971, 23.216], [0.128, 6.381, 23.52], [0.287, 8.589, 17.241], [2.549, 4.743, 21.705], [7.903, 1.214, 18.23], [5.536, 1.682, 24.32], [5.696, 3.574, 19.729], [9.211, 9.215, 19.17], [8.406, 2.901, 24.02], [6.684, 6.27, 22.122], [8.674, 4.975, 19.857], [7.794, 0.812, 22.59], [1.898, 2.794, 19.795], [4.078, 4.879, 23.214], [5.467, 5.944, 17.389], [6.627, 9.69, 19.907], [8.796, 1.009, 15.722], [1.417, 6.391, 19.952], [3.234, 2.956, 23.383], [7.01, 4.495, 18.586], [5.048, 8.168, 21.372], [4.408, 4.89, 18.81], [5.307, 6.708, 23.496], [2.488, 1.087, 21.791], [1.442, 6.406, 21.951], [6.013, 0.324, 18.225], [7.481, 2.641, 20.449], [5.766, 4.234, 24.0], [5.134, 2.187, 18.448], [9.311, 10.176, 17.144], [2.471, 3.621, 16.668], [0.455, 8.041, 19.186], [6.596, 2.749, 23.08], [9.365, 8.928, 15.309], [0.866, 5.986, 17.133], [8.011, 3.123, 16.562], [9.241, 4.803, 14.995], [0.777, 6.931, 14.774], [7.843, 10.158, 14.339], [0.645, 8.746, 13.727], [1.32, 4.513, 14.592], [3.444, 3.241, 12.387], [4.293, 10.178, 14.696], [6.904, 4.207, 13.996], [6.239, 8.657, 14.79], [5.356, 7.681, 18.529], [5.706, 6.17, 15.09], [9.572, 3.516, 18.828], [2.167, 4.78, 18.454], [1.63, 7.847, 11.611], [7.403, 6.723, 17.194], [9.47, 6.827, 16.18]]}, "run_times": ["melt and quench of 2 cells with the learned potential PET-MAD, 64 runs (163 atoms): 2,223 to 6,086 s each on 4 vCPUs (AMD EPYC, Intel Xeon).", "r²SCAN relaxation, 128 runs (163 atoms): 107 to 1,267 s each on 16 vCPUs (AMD EPYC, Intel Xeon).", "HSE06 single point, 4 runs (163 atoms): 440 to 743 s each on 16 vCPUs (AMD EPYC)."]}